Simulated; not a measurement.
{"formula": "SbSe2", "space_group": "C2/m", "property": "point defect", "of": {"defect": "Sb vacancy", "site": ["Sb", "4i", 0.1191, 0, 0.4163]}, "method": {"name": "HSE06 supercell at one k-point, with the atoms held where r²SCAN+rVV10 left them after a search in PBEsol, and corrected for its size", "program": "VASP 6.6.1, with our DFT code for the band gap and the permittivities, and pydefect 0.10.1 for the correction"}, "notes": ["Charges from +3 to −3 were calculated, in a supercell of 48 atoms whose images lie 10.2 Å apart. There, at one mean-value k-point, away from Γ, VASP relaxed 19 defect structures with PBEsol, and then, with r²SCAN+rVV10, the best at each charge that the defect held. A relaxation stops, often at its first step in the second functional, once it is predicted to gain under 4 meV more in the first or 8 meV in the second, and that gain is counted. One that runs out of steps may have up to 50 meV left. The size correction (after Kumagai and Oba) uses a static permittivity of 11 to over 200 by axis. Of two sites it is on the one that is lowest at a charge of +1, by 0.14 eV in PBEsol. Its other charges were started only there, and on another site its levels may differ.", "The remaining notes are on the crystal's structure and ground state.", "Without spin–orbit coupling, a narrow gap in r²SCAN+rVV10 of a compound of Sb, Te, Hg or Tl can be too wide as well as too narrow."], "caution": "Some of these results are doubtful; see the notes after them.", "values": {"host_band_gap_eV": 1.2}, "structure": {"cell": {"a": 16.319, "b": 4.06, "c": 12.188, "beta": 125.35}, "sites": [["Sb", "4i", 0.1191, 0, 0.4163], ["Sb", "4i", 0.1879, 0, 0.076], ["Se", "4i", 0.1635, 0, 0.8455], ["Se", "4i", 0.2913, 0, 0.6509], ["Se", "4i", 0.4119, 0, 0.4441], ["Se", "4i", 0.4672, 0, 0.0652]], "relaxed_in": "r²SCAN+rVV10", "starting_structure": "a calculated one from the Alexandria database"}, "ground_state": {"method": "r²SCAN+rVV10", "program": "our DFT code", "energy_above_hull_meV_per_atom": 0, "magnetic_order": "none"}, "notes_on_the_results": {"notes": ["VASP then ran HSE06 on three of the defect's structures and on the perfect cell, with the atoms held. Those are the states that were stable in r²SCAN or might become so, and the hybrid hasn't tested any other charge. The valence-band top is the perfect cell's highest level, moved by r²SCAN's step from its k-point to the true top, and the gap of 1.2 eV is HSE06's by our DFT code. These values leave out spin–orbit coupling, which narrows the ground state's gap by 0.04 eV.", "As the Fermi level rises through the gap, the defect's charge seems to go from 0 to −1, then −3. (0/−1) isn't settled: at a charge of 0, not every starting structure settled in the search for a distortion that traps its hole. (−1/−3) isn't settled: at a charge of −2, its hole might trap itself in so polar a crystal, and no distortion that would trap it was calculated. The charge of −1 may not be stable at all, since the state at a charge of −2 may lie lower. It isn't known whether the defect can turn positive.", "Counting from the valence-band top, the study from r²SCAN+rVV10's energies, in the same gap, has (0/−1) not settled; (−1/−3) unsettled at 0.07 eV. Not all of that study's levels are settled.", "At a charge of −1, its 5 nearest Se (at first 2.60 to 2.88 Å away) move by up to 0.1 Å outwards and 0.3 Å inwards. At a charge of −3, its 5 nearest Se (at first 2.60 to 2.88 Å away) move by up to 0.2 Å outwards and 0.6 Å inwards, and two Se have formed a bond of 2.48 Å.", "In HSE06 some of the charge is in a band at a charge of 0, so that state is left out.", "At a charge of −1 a carrier has a wide orbital, which in so small a cell gains up to 0.10 eV too much by exchange with itself, so it may be bound that much less.", "These further numbers aren't settled. A state at a charge of 0 isn't counted, since some of the charge is in a band. If it is counted, then by HSE06's own states, at 0, −1 and −3, (0/−1) lies 0.07 eV inside the valence band, and (−1/−3) lies 0.16 eV above the valence-band top. The energy of so spread a hole depends on the cell. At its one k-point, the perfect crystal's highest filled level lies 0.10 eV below the valence-band top, and the hole gains up to 0.10 eV by exchange with itself.", "The remaining notes are on the crystal's structure and ground state.", "Learned potentials relaxed some other structures of this formula and put them higher, and DFT didn't calculate them, so one may still be lower."], "on_the_method": {"known_error": "This sort of defect wasn't checked systematically, but donors' levels deeper than 0.1 eV were 0.3 eV from measured ones on average, and anion vacancies' 0.5 eV."}}, "run_times": {"this_property": ["Our DFT code, r²SCAN single point, 2 runs (12 atoms): 10 s (36 k-points) and 20 s (120 k-points) on 4 vCPUs (AMD EPYC).", "Our DFT code, r²SCAN single point with band energies, 2 runs (12 atoms, 36 k-points): 7 s (bands at 50 k-points) and 14 s (bands at 52 k-points) on 16 vCPUs (AMD EPYC).", "Our DFT code, r²SCAN single point with band energies, 3 runs (12 atoms, 36 k-points): from 14 s to 25 s (both of those: bands at 15 k-points) on 4 vCPUs, summing to 60 s.", "Our DFT code, HSE06 single point with band energies (12 atoms, 54 k-points, bands at 7 k-points): 6.3 min on 16 vCPUs (AMD EPYC).", "Our DFT code, r²SCAN single point with band energies (12 atoms, 81 k-points, bands at 4 k-points): 15 s on 4 vCPUs (AMD EPYC).", "Our DFT code, r²SCAN DFPT Γ-point phonons, permittivity and Born charges with their ground state (12 atoms, 81 k-points, 375-point k-mesh for the density and further k-points of its own for the field's response): 13 s on one H100 GPU.", "Our DFT code, r²SCAN DFPT Γ-point phonons with their ground state (12 atoms, 300 k-points): 8 s on one H100 GPU.", "pydefect, finite-size charge corrections, 21 runs: 3 to 4 s each on 4 vCPUs, summing to 72 s.", "Its runs, timed or not, include those on the perfect crystal, and the semilocal search for the defect's structures."]}}